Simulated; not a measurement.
{"formula": "Mg2ZrAu3", "space_group": "P4/mmm", "property": "magnetic ground state among collinear orders", "method": {"name": "r²SCAN", "program": "dft", "known_error": "On metals with no moment on V to Ni or in an f shell in our tests, it told rightly whether a magnet has a net moment or is an antiferromagnet in 4 of 7, gave moments to 7 of 18 that have no magnetic order, and made weak magnets' moments several times too large. Its competing phases and elements may have used any of our builds. Put on one zero, their energies agreed within 0.13 meV per atom in nine of ten, but about one magnetic run in fifty ended in another state."}, "notes": ["The moments are spins alone, and a site's is that within a sphere whose radius is about 0.4 of its atom's shortest bond.", "A label such as Au2 counts that element's sites, in the structure's order.", "The values with spin–orbit coupling rest on a further run, with no atom moved and the spins started along c. All the others leave it out.", "r²SCAN can give a metal moments that are too large, or that the real one lacks, and can choose the wrong order."], "caution": "Some of these results are doubtful; see the notes after them.", "structure": {"cell": {"a": 3.233, "c": 10.49}, "sites": [["Mg", "2g", 0, 0, 0.3407], ["Zr", "1a", 0, 0, 0], ["Au", "1d", 0.5, 0.5, 0.5], ["Au", "2h", 0.5, 0.5, 0.1798]], "relaxed_in": "r²SCAN", "starting_structure": "a calculated one from the Alexandria database"}, "values": {"magnetic_order": "antiferromagnetic", "kind_of_order_is_decided_in_this_method": false, "net_moment_μB_per_formula_unit": 0.0, "site_moments_μB": {"Zr": [0.46, -0.46], "Au2": [0.03, -0.03]}, "with_spin_orbit": {"sizes_of_spin_moments_μB": {"Zr": 0.47}}, "without_it_on_the_same_k_points": {"sizes_of_spin_moments_μB": {"Zr": 0.49}}, "list_of_orders": [{"order": "parallel spins", "energy_meV_per_magnetic_atom": 0}, {"order": "the ground state's order (spins opposed in none of the Zr–Zr pairs at 3.24 Å and all at 10.45 Å)", "energy_meV_per_magnetic_atom": 1.7}, {"order": "spins opposed in 1/4 of the Zr–Zr pairs at 3.24 Å and none at 10.45 Å", "energy_meV_per_magnetic_atom": 16.4}, {"order": "spins opposed in half of the Zr–Zr pairs at 3.24 Å and none at 10.45 Å (0.4 μB on Zr)", "energy_meV_per_magnetic_atom": 31}]}, "ground_state": {"method": "r²SCAN", "program": "dft", "energy_above_hull_meV_per_atom": 33}, "notes_on_the_results": {"notes": ["By their coarse meshes of k-points, the list's energies can be several meV off.", "The magnetic order is undecided, since the lowest states are too close to rank with confidence. One of them has a net moment of 0.8 μB per formula unit, and the values are for another. Spins are parallel out to 10.22 Å, and opposed in all of the Zr–Zr pairs at 10.49 Å and in all at 10.98 Å. The spins form alternating (001) layers, 10.5 Å apart.", "This is the lowest state found from nine collinear starts. The list's distances and energies, per Zr, are from rougher runs with fewer k-points, on the structure relaxed from parallel spins. With the two compared states relaxed and with the full k-points, this state lies 2.3 meV per Zr below parallel spins. The list leaves out further states, from +42 up."]}}